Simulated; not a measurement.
{"step": "Si• + H₂S → Si–SH + H", "site": "a dangling bond on Si, backed by three O", "place": "3.6 Å into the amorphous SiO₂ from interface 2, strained Si₀.₇₅Ge₀.₂₅(001) under SiO₂", "stack": "SiO₂ on strained Si₀.₇₅Ge₀.₂₅(001)", "series": ["a molecule that passivates one dangling bond and frees an H atom (at H113, a dangling bond on Si, backed by three O) in a stack of SiO₂ on strained Si₀.₇₅Ge₀.₂₅(001), by the molecule", "the step X• + H₂S → X–SH + H (X is the site's own atom), at the dangling bonds in a stack of SiO₂ on strained Si₀.₇₅Ge₀.₂₅(001)", "X• + H₂S → X–SH + H (X is the site's own atom), at the dangling bond that H113 leaves in a stack of SiO₂ on Si(001) (model 3), and in stacks of the same bonding, by the channel's share of Ge"], "model": "The clean cell has 208 atoms and is 10.9 × 10.9 Å in the plane. It repeats 18 Å of Si₀.₇₅Ge₀.₂₅ and 12 Å of amorphous SiO₂, with no vacuum. In the plane the Si₀.₇₅Ge₀.₂₅ has r²SCAN's lattice constant of Si (a = 5.444 Å). The alloy is ordered, but its atoms that bond to the film's anions are all Si, and so are those that bear H. Its band edges are those of a 16-atom cell of another order, which in r²SCAN lay within 0.06 eV (about 10% of the gap) of the mean of six random 64-atom ones. The film is one small, fully bonded network of about 2.2 g/cm³, which stands in for the glass. The channel's atoms with one, two and three bonds to O number 2, 5 and 2 at interface 1, and 2, 5 and 0 at interface 2. The cell has the bonds of a model of SiO₂ on Si(001). That is one of 48 networks that were annealed by switching bonds under a model of springs, with six H atoms on chosen sorts of site. The learned potential PET-MAD relaxed the lowest, and r²SCAN chose among eight for a low energy, a clean gap, a small field in the channel and a usual density. The cell was aged until 47 anneals and pushes with PET-MAD proposed nothing that r²SCAN put 0.01 eV lower. r²SCAN then relaxed its atoms and its period. A real interface has many local structures, and this is only one. The disorder of so small a cell leaves a built-in field of about 0.5 V/nm in the film, in HSE06, which shifts its levels with depth. The alloy's order has two planes of pure Si and two of half Ge in turn, which a trend with depth will follow. The three planes beside interface 2 have no Ge.", "method": "Plane-wave PAW DFT in our DFT code, with waves that fade out about a cutoff of 510 eV and end at 561, the one k-point (¼, ¼, ¼) and 0.01 eV of Gaussian smearing. A model of springs sketched routes for this step, with its possible partners and the sides from which they meet. A learned potential followed those, and proposed 4 routes. The meta-GGA r²SCAN took a single point at each one's top, and relaxed the ends of each, with all atoms free in a fixed lattice. It ran a climbing-image nudged elastic band of five inner images on 2 of them, and the one with about the lowest top is given, with a preference for the named bonds and for low ends. The screened hybrid HSE06 then relaxed that route's ends and band again. The values in the double range-separated hybrid HISS and the long-range corrected hybrid LC-ωPBE are single points on HSE06's structures. The values in r²SCAN+rVV10 and the GGA RPBE are single points on r²SCAN's structures. The periodic images of each stage's fitted dipole are removed by this study's own model of layered dielectrics. Every functional's start, top and end were solved with a search for lower electronic states. This is one step at one site of one model, and another mechanism can be lower. The energies have no vibrations, tunnelling or temperature.", "known_errors": "Against 10 measured activation energies of H₂'s reaction with dangling bonds and of the H's loss, with zero-point terms, HSE06 was 0.35 eV off on average (16% of their size). That missed our marks, but beat predicting no change between like cases. The others' mean misses were: HISS 0.36 eV (17%), r²SCAN 0.39 eV (18%). At the Si and Ge of a channel, its barriers counted from H₂ in the gas were on average 0.33 eV too low (21%), and its energies to free an H atom 0.48 eV too high (18%). Some of the measured barriers count from H₂ dissolved in the oxide, which could move that first error by 0.1 eV (6%) either way. Those are all in Si, SiGe, SiC or SiO₂, and no other material's, passivant's or step's energy was checked. In 162 cases drawn at random, a wider search from another seed found a top over 0.1 eV lower in r²SCAN for 11, by up to 1.05 eV (65% of its barrier). In 124 cases, VASP's r²SCAN barrier on the same structures differed by 0.01 eV on average (0.9%). A site alone was relaxed once from the clean stack's structure, with no search for lower forms. ", "notes": ["In RPBE the top's final energy lies 0.07 eV under an end's, which stands for it."], "conventions": "The reaction energy is the end's less the start's. Each is this route's own local minimum, with the reactants or the products side by side, and their lowest form can lie well under it. Atoms keep their numbers in the clean stack, but for added ones and the site's own H, which follow those, and z runs across the layers. Each near atom is given in one periodic image, so a bond may cross the cell's edge. An IAO charge is an atom's charge in our DFT code's intrinsic atomic orbitals.", "bonds_in_HSE06": {"broken": ["S209–H211"], "formed": ["Si112–S209"]}, "barrier_eV": {"HSE06": 0.19, "HISS": 0.21, "LC-ωPBE": 0.27, "r²SCAN": 0.15, "r²SCAN+rVV10": 0.15, "RPBE": 0.27}, "reverse_barrier_eV": {"HSE06": 0.1, "HISS": 0.2, "LC-ωPBE": 0.25, "r²SCAN": 0.07, "r²SCAN+rVV10": 0.08, "RPBE": 0.0}, "reaction_energy_eV": {"HSE06": 0.09, "HISS": 0.01, "LC-ωPBE": 0.02, "r²SCAN": 0.07, "r²SCAN+rVV10": 0.06, "RPBE": 0.27}, "eV over the neutral dangling bond alone and H₂S in the gas": {"start": {"HSE06": 0.07, "HISS": 0.07, "LC-ωPBE": 0.14, "r²SCAN": -0.14, "r²SCAN+rVV10": -0.44, "RPBE": 0.37}, "top": {"HSE06": 0.26, "HISS": 0.28, "LC-ωPBE": 0.41, "r²SCAN": 0.01, "r²SCAN+rVV10": -0.29, "RPBE": 0.64}, "end": {"HSE06": 0.16, "HISS": 0.08, "LC-ωPBE": 0.16, "r²SCAN": -0.07, "r²SCAN+rVV10": -0.37, "RPBE": 0.64}}, "agreement_of_the_functionals": {"spread_of_the_barrier": "0.12 eV, or 63% of HSE06's barrier", "all_give_the_reaction_energy_one_sign": true}, "paths": {"HSE06": {"distance_along_it_angstrom": [0.0, 0.46, 0.89, 1.38, 1.91, 2.49, 3.28], "uncorrected_energy_eV": [0.0, 0.01, 0.03, 0.08, 0.19, 0.13, 0.09], "lengths_angstrom": {"Si112–S209": [2.94, 2.87, 2.77, 2.56, 2.17, 2.12, 2.11], "S209–H211": [1.35, 1.35, 1.36, 1.38, 1.76, 2.35, 2.75]}}, "r²SCAN": {"distance_along_it_angstrom": [0.0, 0.52, 1.13, 1.61, 1.97, 2.5, 2.86], "uncorrected_energy_eV": [0.0, 0.01, 0.07, 0.14, 0.1, 0.08, 0.07], "lengths_angstrom": {"Si112–S209": [2.94, 2.82, 2.55, 2.2, 2.13, 2.12, 2.12], "S209–H211": [1.35, 1.36, 1.4, 1.7, 2.13, 2.35, 2.56]}}}, "hydrogen's_vibrations_in_r²SCAN": {"moving_atoms_with_all_others_held": ["H211"], "harmonic_modes_per_cm": {"start": [303, 821, 2569], "top": [270, 465, 575], "end": [181, 222, 398]}, "note": "The top's unstable mode needs atoms that are held here, so it isn't among these, and the top's zero-point term keeps a mode too many.", "zero_point_energy_to_add_eV": {"barrier": {"H": -0.148, "D": -0.105}, "reverse_barrier": {"H": 0.031, "D": 0.022}, "reaction_energy": {"H": -0.179, "D": -0.127}}}, "rates": {"about": "Estimates as (kT/h) exp(−barrier/kT), with any zero-point term above, and with no entropy or tunnelling. They are for atoms that already lie as at that end, so the supply of a reactant isn't in them. A barrier under 0.15 eV has none, nor has a path with no top between its ends, or an end that is held or that lies over a dip. The isotope ratio is from the harmonic partition functions of the modes above. An error of 0.1 eV is a factor of 18 at 125 °C, and of 6 at 400 °C.", "reverse at 125 °C": {"log10_per_second": {"HISS": 10.0, "LC-ωPBE": 9.4}, "spread_in_decades": 0.6, "rate_over_that_with_D_for_every_moving_H": 0.9}, "reverse at 400 °C": {"log10_per_second": {"HISS": 11.4, "LC-ωPBE": 11.0}, "spread_in_decades": 0.4, "rate_over_that_with_D_for_every_moving_H": 1.0}}, "electrons_in_HSE06": {"gap of Si₀.₇₅Ge₀.₂₅, eV": 0.91, "start": {"iao_charges": {"S209": -0.16, "H210": 0.14, "H211": 0.12, "Si112": 1.34}, "hirshfeld_spins": {"Si112": 0.57, "S209": 0.14}, "localised orbitals over the valence edge of Si₀.₇₅Ge₀.₂₅": [{"eV": -2.36, "spin": "down", "filling": 1.0, "largest_shares": {"S209": 0.61}}, {"eV": -0.19, "spin": "up", "filling": 1.0, "largest_shares": {"Si112": 0.47, "S209": 0.17, "O199": 0.09}}]}, "top": {"iao_charges": {"S209": -0.19, "H210": 0.14, "H211": -0.1, "Si112": 1.56}, "hirshfeld_spins": {"H211": 0.48, "S209": 0.24, "Si112": 0.12}, "localised orbitals over the valence edge of Si₀.₇₅Ge₀.₂₅": [{"eV": -2.76, "spin": "down", "filling": 1.0, "largest_shares": {"S209": 0.55}}, {"eV": -0.05, "spin": "up", "filling": 1.0, "largest_shares": {"H211": 0.44, "S209": 0.27, "Si112": 0.12}}]}, "end": {"iao_charges": {"S209": -0.33, "H210": 0.14, "H211": -0.01, "Si112": 1.61}, "hirshfeld_spins": {"H211": 0.79}, "localised orbitals over the valence edge of Si₀.₇₅Ge₀.₂₅": [{"eV": -2.34, "spin": "down", "filling": 1.0, "largest_shares": {"S209": 0.67}}, {"eV": -1.85, "spin": "up", "filling": 1.0, "largest_shares": {"S209": 0.43, "H211": 0.27}}]}}, "ends_in_HSE06": {"start": [{"atom": "S209", "bonds_angstrom": {"H210": 1.342, "H211": 1.347}, "bond_angles_degrees": [92.2]}, {"atom": "H210", "bonds_angstrom": {"S209": 1.342}}, {"atom": "H211", "bonds_angstrom": {"S209": 1.347}}, {"atom": "Si112", "bonds_angstrom": {"O195": 1.632, "O199": 1.64, "O151": 1.654}, "bond_angles_degrees": [104.5, 106.6, 111.4]}], "end": [{"atom": "S209", "bonds_angstrom": {"H210": 1.344, "Si112": 2.112}, "bond_angles_degrees": [93.8]}, {"atom": "H210", "bonds_angstrom": {"S209": 1.344}}, {"atom": "H211", "bonds_angstrom": {}}, {"atom": "Si112", "bonds_angstrom": {"O195": 1.615, "O199": 1.618, "O151": 1.632, "S209": 2.112}, "bond_angles_degrees": [106.8, 107.5, 107.9, 109.8, 112.3, 112.4]}]}, "near_atoms_in_HSE06_angstrom": {"start": {"H211": [-0.03, -0.67, -0.48], "S209": [-0.17, -0.32, 0.81], "H210": [-1.3, 0.36, 0.56], "O158": [1.59, 2.2, -0.74], "O172": [1.02, 0.46, -2.71], "O206": [1.29, -2.02, -1.95], "Si127": [1.08, 2.01, -2.26], "O114": [-2.09, 2.5, -0.39], "H115": [-1.68, 2.96, 0.35], "Si135": [2.01, -0.81, -2.78], "O157": [-0.39, 2.62, -2.47], "O145": [-2.86, -2.06, -0.69], "Si112": [-1.54, -1.76, 2.97], "O143": [1.84, -2.42, 2.26], "O192": [-2.93, -0.43, -2.71], "O195": [-2.36, -2.63, 1.86], "Si117": [0.93, -3.55, -2.36], "Si121": [-2.99, -3.16, 0.49], "O151": [-0.4, -2.81, 3.55], "O183": [-0.59, -3.95, -1.99], "Si134": [-3.59, -1.78, -2.09], "O178": [-0.52, 2.3, 3.87], "O162": [-2.88, 2.36, 2.69], "Si130": [0.9, -3.56, 2.95], "O199": [-2.62, -1.35, 4.13], "Si129": [-3.54, -0.47, 5.12]}, "top, those over 0.1 Å from the start": {"H211": [0.0, 0.0, 0.0], "S209": [-0.58, -0.36, 1.63], "H210": [-1.73, 0.18, 1.21], "Si112": [-1.58, -1.83, 2.87], "O195": [-2.48, -2.75, 1.89], "O199": [-2.56, -1.23, 4.02]}, "end, those over 0.1 Å from the start": {"H211": [-0.82, -0.15, -0.92], "S209": [-0.56, -0.32, 1.81], "H210": [-1.7, 0.26, 1.39], "Si112": [-1.57, -1.83, 2.89], "O195": [-2.46, -2.72, 1.87], "O199": [-2.55, -1.24, 4.02]}}, "other_routes_in_r²SCAN": ["Its top lies 0.04 eV over the given one's."], "run_times": ["r²SCAN relaxation in our DFT code (208 atoms): 37 s on 16 vCPUs (AMD EPYC).", "r²SCAN single point with a search for lower states in our DFT code, 5 runs (207 to 210 atoms): 97 to 412 s each on 16 vCPUs (AMD EPYC, Intel Xeon).", "sketches of the reaction's routes from a model of springs: 5 s on 2 vCPUs (AMD EPYC).", "searches for saddles and their ends with a learned potential, and not DFT (210 atoms): 123 s on one shared H100.", "r²SCAN single point in our DFT code, 4 runs (210 atoms): 68 to 114 s each on 16 vCPUs (AMD EPYC, AMD EPYC 9755, Intel Xeon).", "r²SCAN relaxation of a reaction's end in our DFT code, 9 runs (207 to 210 atoms): 80 to 525 s each on 16 vCPUs (AMD EPYC, Intel Xeon).", "r²SCAN elastic band in our DFT code, 2 runs (210 atoms): 1,702 to 2,068 s each on 16 vCPUs (Intel Xeon).", "HSE06 relaxation in our DFT code (208 atoms): 221 s on 16 vCPUs (AMD EPYC).", "HSE06 single point with a search for lower states in our DFT code, 4 runs (208 to 210 atoms): 33 to 35 s each on one H100.", "HSE06 relaxation of a reaction's end in our DFT code, 2 runs (210 atoms): 752 to 1,170 s each on 16 vCPUs (AMD EPYC, Intel Xeon Platinum 8488C).", "HSE06 elastic band in our DFT code (210 atoms): 4,847 s on 32 vCPUs (Intel Xeon).", "HSE06 relaxation of a reaction's end in our DFT code (207 atoms): 14 s on one H200.", "HSE06 single point with a search for lower states in our DFT code (207 atoms): 27 s on one H200.", "HISS single point with a search for lower states in our DFT code, 3 runs (210 atoms): 44 to 46 s each on one H100.", "HISS single point with a search for lower states in our DFT code, 2 runs (207 to 208 atoms): 58 to 65 s each on one H200.", "RPBE single point with a search for lower states in our DFT code, 5 runs (207 to 210 atoms): 51 to 264 s each on 16 vCPUs (AMD EPYC, Intel Xeon).", "r²SCAN+rVV10 single point with a search for lower states in our DFT code, 5 runs (207 to 210 atoms): 75 to 379 s each on 16 vCPUs (AMD EPYC, Intel Xeon).", "LC-ωPBE single point with a search for lower states in our DFT code, 3 runs (210 atoms): 64 to 69 s each on one H100.", "LC-ωPBE single point with a search for lower states in our DFT code, 2 runs (207 to 208 atoms): 53 to 63 s each on one H200.", "r²SCAN displacements of hydrogen in our DFT code, 3 runs (210 atoms): 268 to 672 s each on 16 vCPUs (AMD EPYC, Intel Xeon)."]}